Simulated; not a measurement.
{"formula": "Ta2MoCo9", "space_group": "P4/mmm", "property": "Bader charges", "method": {"name": "r²SCAN, with Bader's analysis of the density", "program": "our DFT code", "known_error": "In our tests on over 100 crystals, our DFT code's and VASP's mean charges of an element differed by 0.01 e in the median, and by about 0.3 e at most, in perchlorates, where our DFT code's match a calculation with all the electrons."}, "notes": ["Sites are numbered by element in the order of the structure's list, and are given only where an element's atoms differ by 0.05 e or more.", "A Bader charge is not an oxidation state: in a salt it's usually smaller, and in an alloy it also counts how the atoms share the space.", "Our own script averages the atoms' charges, and gives any maximum of the density on a bond between two like atoms of a non-metal or metalloid to those atoms.", "Electrons between the atoms, as in an electride, count as an atom's unless the density has a maximum there.", "The values leave out spin–orbit coupling.", "The remaining notes are on the crystal's structure and ground state.", "r²SCAN puts the magnetic metals Cr, Fe and Co too low in energy beside many of their compounds, so one that has been made can seem unstable, most of all where that element is among its competing phases.", "r²SCAN can give a metal moments that are too large, or that the real one lacks, and can choose the wrong order."], "caution": "The crystal's structure or ground state is in some doubt; see the notes after the results.", "values": {"mean_charges_e": {"Ta": 1.27, "Mo": 0.72, "Co": -0.36}, "charges_of_unlike_sites_e": {"Co1": -0.23, "Co2": -0.42, "Co3": -0.43, "Co4": -0.33}, "mean_basin_volumes_Å3": {"Ta": 12.2, "Mo": 12.6, "Co": 11.4}}, "structure": {"cell": {"a": 3.6, "c": 10.785}, "sites": [["Ta", "2g", 0, 0, 0.3325], ["Mo", "1a", 0, 0, 0], ["Co", "1c", 0.5, 0.5, 0], ["Co", "2e", 0, 0.5, 0.5], ["Co", "2h", 0.5, 0.5, 0.3307], ["Co", "4i", 0, 0.5, 0.161]], "relaxed_in": "r²SCAN", "starting_structure": "a calculated one from the Alexandria database"}, "ground_state": {"method": "r²SCAN", "program": "our DFT code", "energy_above_hull_meV_per_atom": 80, "magnetic_order": "ferromagnetic", "kind_of_order_is_decided_in_this_method": false}, "notes_on_the_results": {"notes": ["The remaining notes are on the crystal's structure and ground state.", "The magnetic order is undecided, since the lowest states are too close to rank with confidence."]}, "run_times": {"this_property": ["Our DFT code, r²SCAN single point with Bader charges (12 atoms, 784 k-points, spin-polarised): 53 s on 16 vCPUs (AMD EPYC)."]}}